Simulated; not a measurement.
{"formula": "Ca3AlAs3", "space_group": "Cmce", "property": "spin–orbit splittings at the band edges", "method": {"name": "r²SCAN with spin–orbit coupling", "program": "dft", "known_error": "In our tests on 11 semiconductors with no atom heavier than tellurium, r²SCAN's split-off energies were typically 5% under the measured ones (in Carrier and Wei, arXiv:cond-mat/0403409), while its gaps are usually too narrow, and its spin splittings have had only one test against measurement (Sakano et al., arXiv:1205.3005)."}, "notes": ["The bands, and so the gap, were made self-consistent with spin–orbit coupling, with no atom moved.", "The crystal has an inversion, which with time reversal keeps every level twofold, so no band's spins are split.", "The remaining notes are on the crystal's structure and ground state.", "The gap in r²SCAN+rVV10 is typically 20 to 30% too narrow, by our tests."], "caution": "Some of these results are doubtful; see the notes after them.", "structure": {"cell": {"a": 18.314, "b": 6.319, "c": 12.086}, "sites": [["Ca", "8f", 0, 0.1757, 0.1501], ["Ca", "16g", 0.1781, 0.1866, 0.8684], ["Al", "8d", 0.4138, 0, 0], ["As", "8f", 0, 0.2193, 0.3925], ["As", "16g", 0.1606, 0.2166, 0.6228]], "relaxed_in": "r²SCAN+rVV10", "starting_structure": "a guess, made by putting other elements into another crystal's structure, and relaxing or resizing it with learned potentials"}, "values": {"r²SCAN_gap_without_the_coupling_eV": 1.32, "r²SCAN_gap_with_the_coupling_eV": 1.25, "valence_top_at": "Γ", "conduction_bottom_at": "Γ", "valence_spin_splitting_meV": 0, "valence_spin_splitting_coefficient_α_eV_Å": 0, "conduction_spin_splitting_meV": 0, "conduction_spin_splitting_coefficient_α_eV_Å": 0}, "ground_state": {"method": "r²SCAN+rVV10", "program": "dft", "energy_above_hull_meV_per_atom": 27, "magnetic_order": "none"}, "notes_on_the_results": {"notes": ["Without the coupling, the valence edge at Γ has three levels within 51 meV. With it, the second pair of levels there lies 25 meV lower than the first, and the third 255 meV lower. The closest fit to one threefold level has a split-off energy of 240 meV. That doesn't count as a value, since without the coupling another level lies only 270 meV beyond them, and may be among those pairs.", "Without the coupling, the conduction edge isn't a threefold level that lies clear of the other bands, so it gets no split-off energy.", "The remaining notes are on the crystal's structure and ground state.", "The crystal lies 27 meV per atom above another structure of this formula, one from the Materials Project in space group Pnma."]}, "run_times": {"this_property": ["r²SCAN single point (28 atoms, 16 k-points): 23 s on 4 vCPUs (AMD EPYC).", "r²SCAN single point (28 atoms, 60 k-points): 24 s on 16 vCPUs (AMD EPYC).", "r²SCAN single point with band energies (28 atoms, 16 k-points, bands at 28 k-points): 20 s on 16 vCPUs (AMD EPYC).", "r²SCAN single point with band energies (28 atoms, 16 k-points, bands at 4 k-points): 21 s on 4 vCPUs (AMD EPYC).", "r²SCAN+SOC single point with band energies (28 atoms, 16 k-points, with a search for the band edges over many further k-points): 43 s on 16 vCPUs (AMD EPYC).", "Together these used 26 vCPU-minutes."]}}